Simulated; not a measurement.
{"formula": "Y2VMoSi2C", "space_group": "Cm", "property": "electric field gradients and quadrupole couplings", "method": {"name": "r²SCAN", "program": "dft", "known_error": "In our tests on 74 crystals, 83 quadrupole couplings of various elements lay typically 10% from the measured ones, and within 25% four times in five, though small ones can be far off."}, "notes": ["The gradients are for atoms at rest. Vzz is the tensor's principal value of largest size. A coupling is the size of eQVzz/h, for the isotope's tabulated quadrupole moment Q (Stone, IAEA, INDC(NDS)-0833, 2021). A site's number counts its element's sites in the structure's order."], "structure": {"cell": {"a": 10.912, "b": 3.79, "c": 7.108, "beta": 125.11}, "sites": [["Y", "2a", 0, 0, 0], ["Y", "2a", 0.1444, 0, 0.5844], ["V", "2a", 0.3664, 0, 0.216], ["Mo", "2a", 0.78, 0, 0.3739], ["Si", "2a", 0.4402, 0, 0.6294], ["Si", "2a", 0.7079, 0, 0.9599], ["C", "2a", 0.5672, 0, 0.2901]], "relaxed_in": "r²SCAN", "starting_structure": "a calculated one from the Open Quantum Materials Database"}, "values": {"sites": {"Y1": {"Vzz_1e21_V_per_m2": 2.34, "asymmetry": 0.21}, "Y2": {"Vzz_1e21_V_per_m2": 1.5, "asymmetry": 0.2}, "V": {"Vzz_1e21_V_per_m2": -5.52, "asymmetry": 0.29, "Vzz_axis": "along a (towards a neighbouring C)", "isotope": "51V", "quadrupole_coupling_size_MHz": 6.94, "highest_NQR_line_MHz": 1.47}, "Mo": {"Vzz_1e21_V_per_m2": -10.1, "asymmetry": 0.45, "isotope": "95Mo", "quadrupole_coupling_size_MHz": 5.4, "highest_NQR_line_MHz": 1.56}, "Si1": {"Vzz_1e21_V_per_m2": 2.41, "asymmetry": 0.37}, "Si2": {"Vzz_1e21_V_per_m2": 2.7, "asymmetry": 0.11}, "C": {"Vzz_1e21_V_per_m2": -2.83, "asymmetry": 0.5}}}, "ground_state": {"method": "r²SCAN", "program": "dft", "energy_above_hull_meV_per_atom": 18, "magnetic_order": "none"}, "notes_on_the_results": {"notes": ["By Löwdin's projections, V's d orbitals hold 3.87 electrons, and dxy + dx²−y² − (dxz + dyz)/2 − dz² is +0.01, with z along the axis of Vzz. These counts move charge from anions to cations, so they compare only between sites with like neighbours, and to about 0.03 electron. A positive imbalance makes Vzz more positive, but uneven p orbitals, which aren't counted, often outweigh it.", "At Y1, Y2, Mo, Si1, Si2 and C, a coarser mesh of k-points may change the gradient by up to a quarter, or by 0.04 × 10²¹ V/m² where it is small."]}, "run_times": {"this_property": ["r²SCAN single point with electric field gradients, 2 runs (7 atoms): 21 s (1,701 k-points) and 37 s (3,600 k-points) on 16 vCPUs (AMD EPYC).", "r²SCAN single point (7 atoms, 756 k-points): 17 s on 16 vCPUs (AMD EPYC).", "Together these used 20 vCPU-minutes."]}}